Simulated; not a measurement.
{"material": "P6₃/mmc Co(10-10) on Fm-3m ErAs(100)", "family": "joints between two conductors", "design": {"substrate": "ErAs", "film": "Co", "fit": 1}, "method": "One abrupt interface between two stoichiometric slabs in vacuum, at 0 K, with the film strained to the substrate. Indices are on the axes of each space group's standard setting. Each crystal was relaxed beforehand in r²SCAN+rVV10 in VASP. The learned potential PET-MAD ranked its faces and endings, and with D3 chose the arrangement, and but for magnetic metals and some other magnets set the film's thinning and inner displacements and each slab's far face, which DFT holds as they are. r²SCAN+rVV10 in our DFT code (PAW, 480 eV, dipole correction) relaxed up to 6 Å on each side of the interface, and the same atoms of each slab alone, for up to three pairs of endings. The values are those of the pair with the highest work of separation less the cost of its two cuts, which is the potential's less what the bare slabs gain in DFT.", "check_against_measurements": {"summary": "The works were compared with published values for 30 pairs. The 6 pairs of solid elements, whose values rest on estimated surface energies, were 0.27 J/m² off (root mean square), but the 24 of a metal on a carbide, nitride or boride, mostly measured as liquid drops and then raised by 28% (the median by which the solid metals' calculated surface energies exceed their liquids' measured surface tensions), were 1.3 J/m² too high on average, and their differences hardly beat predicting none (1.15 against 1.26 J/m²). The work functions of 41 faces, nearly all of elements, were 0.31 eV off, and 0.11 eV too low on average. Works between other compounds, and the distance, are unchecked. About a fifth of the library was added after this comparison: most of its magnets, ordered alloys and semimetals, every crystal of over 24 atoms, and those with Pr, Nd or a noble gas.", "properties": {"work of separation": {"bar": "missed, with an error in a change of 1.18 J/m², against a bar of 0.45 and 1.44 for predicting no change", "least_change_taken_as_resolved": "1.45 J/m²"}, "contact potential": {"bar": "missed, with an error in a change of 0.41 eV, against a bar of 0.30 and 0.82 for predicting no change", "least_change_taken_as_resolved": "0.45 eV"}}}, "known_limit": "Where our DFT code holds a lanthanide's 4f shell in the core, it uses pslibrary's PAW files with an added f projector. That projector was set by agreement with VASP, so a repeat in VASP isn't wholly independent.", "warnings": ["The 4f electrons of Er are held in the core, as for a trivalent atom, by pslibrary's PAW files with an added f projector that was set by agreement with VASP.", "Nothing tests how far the two crystals would react in time, or whether this interface could be grown. Other faces, endings or oxygen contents can give very different values."], "caution": "Some of these results are doubtful; see the notes after them.", "substrate": {"formula": "ErAs", "space_group": "Fm-3m", "lattice_lengths_A": [5.739, 5.739, 5.739], "face": "(100)", "cells_in_the_ending": 1, "outer_planes_before_relaxing": "ErAs, ErAs at 2.9 Å", "on_the_relaxed_bare_face": "each element's outermost atom lies at a depth of 0.0 Å for As and 0.2 Å for Er", "bare_work_function_eV": 4.1}, "film": {"formula": "Co", "space_group": "P6_3/mmc", "lattice_lengths_A": [2.466, 2.466, 4.003], "face": "(10-10)", "cells_in_the_ending": 1, "outer_planes_before_relaxing": "Co, Co at 0.7 Å, Co at 2.1 Å, Co at 2.8 Å", "note": "The lattice lengths are the unstrained crystal's, and the bare levels the strained film's.", "bare_work_function_eV": 4.82}, "fit": "5 cells of Co(10-10) on 3 of ErAs(100), with [0001] along [011], in 49.4 Å² and 90 atoms; the film is strained by +1.4% and −1.3% in the plane and −0.1% along its normal", "values": {"work_of_separation_J_per_m2": 2.52, "shortest_distance_across_A": 2.29, "contact_potential_eV": 0.72}, "standard_errors": {}, "definitions": {"work_of_separation_J_per_m2": "The energy to part the interface into two relaxed slabs, with the film still strained.", "shortest_distance_across_A": "The shortest distance between an atom of the substrate and one of the film.", "contact_potential_eV": "The film's work function less the substrate's, on the bare faces that join."}, "search": ["the learned potential PET-MAD, with D3's dispersion, relaxed 32 placings, and has a work of separation of 3.13 J/m² for this one", "ErAs ends, before relaxing and in one cell of its face, in ErAs, ErAs at 2.9 Å", "Co ends, before relaxing and in one cell of its face, in Co, Co at 0.7 Å, Co at 2.1 Å, Co at 2.8 Å", "the potential has no spin, and was given Y in place of Er and Ni in place of Co", "in the search, ferromagnetic Co kept its bulk's structure throughout"], "other_endings": [], "bonding": "shortest distance across 2.29 Å (Co–As, the film's atom first); contacts within 1.17 times their covalent radii and 0.7 Å of both atoms' shortest: Co–As 10.1 per nm² at 2.29–2.59 Å, Co–Er 18.2 per nm² at 2.85–3.32 Å", "structure": {"cell_A": [[4.058, 0.0, 0.0], [0.0, 12.173, 0.0], [0.0, 0.0, 38.4]], "symbols": "Er As Er As Er As Er As Er As Er As Er As Er As Er As Er As Er As Er As Er As Er As Er As Co Co Co Co Co Co Co Co Co Co Co Co Co Co Co Co Co Co Co Co Co Co Co Co Co Co Co Co Co Co Co Co Co Co Co Co Co Co Co Co Co Co Co Co Co Co Co Co Co Co Co Co Co Co Co Co Co Co Co Co", "substrate_atoms": 30, "positions_from_the_learned_potential_A": [[4.05, 0.0, 6.79], [2.03, 2.03, 6.65], [2.03, 2.03, 9.6], [4.05, 0.0, 9.63], [4.06, 0.0, 12.52], [2.03, 2.03, 12.52], [2.03, 2.03, 15.44], [0.0, 12.17, 15.45], [0.01, 12.17, 18.39], [2.03, 2.12, 18.31], [4.05, 4.06, 6.79], [2.03, 6.09, 6.65], [2.03, 6.09, 9.6], [4.05, 4.06, 9.63], [0.0, 4.06, 12.52], [2.03, 6.09, 12.52], [2.03, 6.08, 15.38], [0.0, 4.05, 15.4], [0.0, 4.12, 18.34], [2.03, 6.08, 18.12], [4.05, 8.12, 6.79], [2.03, 10.15, 6.65], [2.03, 10.15, 9.6], [4.05, 8.12, 9.63], [4.06, 8.12, 12.52], [2.03, 10.14, 12.52], [2.03, 10.14, 15.44], [0.0, 8.12, 15.4], [0.01, 8.05, 18.34], [2.04, 10.05, 18.3], [0.01, 1.2, 31.75], [2.04, 12.16, 31.04], [0.01, 2.42, 29.62], [2.04, 1.2, 28.91], [0.01, 1.2, 27.49], [2.04, 12.16, 26.77], [0.01, 2.42, 25.35], [2.04, 1.2, 24.64], [0.01, 1.2, 23.22], [2.04, 12.16, 22.5], [0.01, 2.42, 21.08], [2.04, 1.2, 20.37], [0.01, 3.64, 31.75], [2.04, 2.42, 31.04], [0.01, 4.85, 29.62], [2.04, 3.64, 28.91], [0.01, 3.64, 27.49], [2.04, 2.42, 26.77], [0.01, 4.85, 25.35], [2.04, 3.64, 24.64], [0.01, 3.64, 23.22], [2.04, 2.42, 22.5], [0.01, 4.85, 21.08], [2.04, 3.64, 20.37], [0.01, 6.07, 31.75], [2.04, 4.85, 31.04], [0.01, 7.29, 29.62], [2.04, 6.07, 28.91], [0.01, 6.07, 27.49], [2.04, 4.85, 26.77], [0.01, 7.29, 25.35], [2.04, 6.07, 24.64], [0.01, 6.07, 23.22], [2.04, 4.85, 22.5], [0.01, 7.29, 21.08], [2.04, 6.07, 20.37], [0.01, 8.51, 31.75], [2.04, 7.29, 31.04], [0.01, 9.72, 29.62], [2.04, 8.51, 28.91], [0.01, 8.51, 27.49], [2.04, 7.29, 26.77], [0.01, 9.72, 25.35], [2.04, 8.51, 24.64], [0.01, 8.51, 23.22], [2.04, 7.29, 22.5], [0.01, 9.72, 21.08], [2.04, 8.51, 20.37], [0.01, 10.94, 31.75], [2.04, 9.72, 31.04], [0.01, 12.16, 29.62], [2.04, 10.94, 28.91], [0.01, 10.94, 27.49], [2.04, 9.72, 26.77], [0.01, 12.16, 25.35], [2.04, 10.94, 24.64], [0.01, 10.94, 23.22], [2.04, 9.72, 22.5], [0.01, 12.16, 21.08], [2.04, 10.94, 20.37]], "relaxed_positions_A": [[4.05, 0.0, 6.79], [2.03, 2.03, 6.65], [2.03, 2.03, 9.6], [4.05, 0.0, 9.63], [4.06, 0.0, 12.52], [2.03, 2.03, 12.52], [2.03, 2.03, 15.38], [0.0, 12.17, 15.43], [0.01, 12.17, 18.31], [2.03, 2.11, 18.28], [4.05, 4.06, 6.79], [2.03, 6.09, 6.65], [2.03, 6.09, 9.6], [4.05, 4.06, 9.63], [0.0, 4.06, 12.52], [2.03, 6.09, 12.52], [2.03, 6.08, 15.31], [0.0, 4.05, 15.37], [0.01, 4.12, 18.22], [2.03, 6.08, 18.08], [4.05, 8.12, 6.79], [2.03, 10.15, 6.65], [2.03, 10.15, 9.6], [4.05, 8.12, 9.63], [4.06, 8.12, 12.52], [2.03, 10.14, 12.52], [2.03, 10.14, 15.38], [0.0, 8.12, 15.37], [0.01, 8.05, 18.22], [2.03, 10.06, 18.28], [0.01, 1.2, 31.77], [2.04, 12.16, 31.06], [0.01, 2.42, 29.63], [2.04, 1.2, 28.92], [0.01, 1.2, 27.5], [2.04, 12.16, 26.79], [0.01, 2.43, 25.38], [2.04, 1.21, 24.64], [0.01, 1.22, 23.24], [2.04, 12.16, 22.55], [0.01, 2.41, 21.08], [2.04, 1.18, 20.45], [0.01, 3.64, 31.77], [2.04, 2.42, 31.06], [0.01, 4.85, 29.63], [2.04, 3.64, 28.92], [0.01, 3.64, 27.5], [2.04, 2.42, 26.79], [0.01, 4.86, 25.38], [2.04, 3.64, 24.64], [0.01, 3.63, 23.23], [2.04, 2.43, 22.49], [0.01, 4.86, 21.12], [2.04, 3.62, 20.37], [0.01, 6.07, 31.77], [2.04, 4.85, 31.06], [0.01, 7.29, 29.63], [2.04, 6.07, 28.92], [0.01, 6.07, 27.5], [2.04, 4.85, 26.79], [0.01, 7.29, 25.38], [2.04, 6.07, 24.63], [0.01, 6.07, 23.24], [2.04, 4.86, 22.51], [0.01, 7.28, 21.12], [2.04, 6.07, 20.37], [0.01, 8.51, 31.77], [2.04, 7.29, 31.06], [0.01, 9.72, 29.63], [2.04, 8.51, 28.92], [0.01, 8.51, 27.5], [2.04, 7.29, 26.79], [0.01, 9.72, 25.38], [2.04, 8.5, 24.64], [0.01, 8.51, 23.23], [2.04, 7.29, 22.5], [0.01, 9.73, 21.08], [2.04, 8.52, 20.36], [0.01, 10.94, 31.77], [2.04, 9.72, 31.06], [0.01, 12.16, 29.63], [2.04, 10.94, 28.92], [0.01, 10.94, 27.5], [2.04, 9.72, 26.79], [0.01, 12.16, 25.38], [2.04, 10.93, 24.64], [0.01, 10.93, 23.24], [2.04, 9.72, 22.48], [0.01, 12.16, 21.16], [2.04, 10.97, 20.45]], "largest_force_eV_per_A": 0.046}, "notes_on_the_results": {"warnings": ["ErAs has few states at its Fermi level, which its faces, strain or doping can therefore move, and it's calculated without spin–orbit coupling."]}, "run_times": ["structure search with the learned potential PET-MAD and D3 (90 atoms): 123 s on 16 vCPUs (AMD EPYC).", "r²SCAN+rVV10 relaxation of a slab in our DFT code, 3 runs (30 to 90 atoms): 64 to 665 s each on 16 vCPUs (AMD EPYC).", "r²SCAN+rVV10 single point of a slab in our DFT code (90 atoms): 748 s on 60 vCPUs (Intel Xeon).", "r²SCAN+rVV10 single point of a slab in our DFT code, 2 runs (30 to 60 atoms): 54 to 84 s each on 16 vCPUs (AMD EPYC, Intel Xeon)."]}